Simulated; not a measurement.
{"formula": "YSc2ZrN4", "space_group": "P2/m", "property": "plasma frequency and Fermi velocity", "method": {"name": "r²SCAN", "program": "The DFT code and BoltzTraP2 26.3.1", "known_error": "In our tests on 28 metals, its plasma frequencies missed the measured ones by 13% in the median and were mostly too high, most of all in the magnets Fe and FeSn, at 1.7 and 2.6 times the measured."}, "notes": ["BoltzTraP2 interpolated the bands from 540 irreducible k-points. The sums over the Fermi surface are at 300 K, without spin–orbit coupling. The plasma frequency is Drude's, unscreened. All electrons are taken to have one mean free path λ, which isn't calculated. Correlations that make electrons heavier are left out."], "values": {"plasma_frequency_eV": 4.98, "rms_fermi_velocity_1e5_m_per_s": 8.85, "resistivity_times_mean_free_path_1e-16_ohm_m2": 17.6, "lowest_plasma_frequency_eV": 4.8, "highest_plasma_frequency_eV": 5.11, "resistivity_times_mean_free_path_along_best_axis_1e-16_ohm_m2": 17.1, "resistivity_times_mean_free_path_along_worst_axis_1e-16_ohm_m2": 18.8}, "structure": {"cell": {"a": 5.633, "b": 3.265, "c": 5.673, "beta": 109.44}, "sites": [["Y", "1a", 0, 0, 0], ["Sc", "1e", 0.5, 0.5, 0], ["Sc", "1g", 0.5, 0, 0.5], ["Zr", "1f", 0, 0.5, 0.5], ["N", "2m", 0.253, 0, 0.7423], ["N", "2n", 0.2582, 0.5, 0.2634]], "relaxed_in": "r²SCAN", "starting_structure": "a calculated one from the Alexandria database"}, "ground_state": {"method": "r²SCAN", "program": "dft", "energy_above_hull_meV_per_atom": 44, "magnetic_order": "none"}, "notes_on_the_results": {"notes": ["The plasma frequency is 5.11 eV along b, 5.02 along [101] and 4.80 at 2° from [10−1], with a root mean square of 4.98. On their own k-mesh, these sums have 0.15 states per eV and atom at the Fermi level.", "The resistivity times λ is 17.1 × 10⁻¹⁶ Ω m² along b, 17.1 along [101] and 18.8 along [10−1], with a harmonic mean of 17.6."]}, "run_times": {"this_property": ["r²SCAN single point with band energies, 3 runs (8 atoms, 420 k-points): from 5 s (bands at 200 k-points) to 11 s (bands at 320 k-points) on 16 vCPUs, summing to 24 s.", "BoltzTraP2, band interpolation and Boltzmann transport, 2 runs (8 atoms, 2 bands): 8 s (540 irreducible k-points) and 9 s (200 irreducible k-points) on 4 vCPUs (AMD EPYC).", "Together these used 7.5 vCPU-minutes."]}}